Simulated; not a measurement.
{"formula": "InF3", "space_group": "R-3c", "property": "surface energy and band edges", "of": {"face": "(0 0 0 1)", "termination": "half a plane of F, with In at 1.22 Å beneath it as cut"}, "method": {"name": "r²SCAN on a slab, with HSE06 for the band edges that are marked so", "program": "dft", "known_error": "In our tests on ten faces, ionisation energies were on average 0.4 eV off in HSE06 and 0.8 in r²SCAN, and up to 1.1 and 1.7 too low (MgO), and seven faces' affinities 0.3 and 0.4 eV off on average, and up to 0.9 and 1.2; the surface energy is untested."}, "notes": ["The band edges are the crystal's own, and leave out the face's states in the gap.", "The cut leaves half of one plane on each side, and a face that ends in a whole plane can have very different values.", "The cut breaks 12.4 In–F (2.08 Å) bonds per nm², for the two new faces together.", "The slab is bare and stoichiometric. A learned potential (PET-OMat) chose its cut and starting positions, from which r²SCAN relaxed it, with its middle held. A reconstruction may have been missed.", "The remaining notes are on the crystal's structure and ground state.", "The gap of a halide in r²SCAN is typically 25 to 35% too narrow, by our tests."], "caution": "Some of these results are doubtful; see the notes after them.", "values": {"surface_energy_J_per_m2": 1.01, "ionisation_energy_eV": 11.77, "electron_affinity_eV": 6.64, "ionisation_energy_hse06_eV": 12.86, "electron_affinity_hse06_eV": 6.4, "gap_at_face_eV": 3.78, "filled_surface_states_above_valence_top_eV": 1.35, "tensile_surface_stress_averaged_over_directions_N_per_m": 0.6, "outer_atoms_move_out_from_slab_middle_A": {"F": {"least": -0.71, "greatest": 0.45}}}, "structure": {"cell": {"a": 5.294, "c": 14.604}, "sites": [["In", "6b", 0, 0, 0], ["F", "18e", 0.3667, 0, 0.25]], "relaxed_in": "r²SCAN", "starting_structure": "a measured one from the Crystallography Open Database", "slab": {"atoms": 80, "thickness_A": 24.3, "surface_cell": {"a": 5.29, "b": 9.17, "gamma": 90.0}}}, "ground_state": {"method": "r²SCAN", "program": "dft", "energy_above_hull_meV_per_atom": 0, "magnetic_order": "none"}, "notes_on_the_results": {"notes": ["Relaxing forms new In–F bonds of 2.16 Å in place of severed ones.", "It moves F atoms by up to 1.1 Å, so the values are of a face that has rearranged, and may no longer end as it was cut.", "Another cut of this face, which the learned potential puts about as low or lower, wasn't calculated to the end or failed a check."]}, "run_times": {"this_property": ["The learned potential PET-OMat, first guess at the structure, which DFT may not use (8 atoms): 10 s on 4 vCPUs (AMD EPYC).", "The learned potential PET-OMat, screening and relaxations of candidate slabs, 3 runs (at most 128 atoms): from 68 s (1 face) to 8.2 min (13 faces) on 16 vCPUs (Intel Xeon), summing to 11 min.", "r²SCAN relaxation in a fixed cell, 7 runs (cell with vacuum): from 13 s (24 atoms, 12 k-points, 7 steps) to 2.3 min (128 atoms, 4 k-points, 7 steps) on 16 vCPUs (AMD EPYC), summing to 6.3 min.", "r²SCAN single point, 8 runs (cell with vacuum): from 9 s (24 atoms, 16 k-points) to 65 s (128 atoms, 6 k-points) on 16 vCPUs (AMD EPYC), summing to 3.8 min.", "r²SCAN single point, 5 runs: from 8 s (8 atoms, 112 k-points) to 43 s (48 atoms, 6 k-points, cell with vacuum) on 4 vCPUs (AMD EPYC), summing to 1.8 min.", "r²SCAN single point with band energies, 3 runs (cell with vacuum): from 39 s (40 atoms, 16 k-points, bands at 38 k-points) to 1.8 min (128 atoms, 6 k-points, bands at 14 k-points) on 16 vCPUs (AMD EPYC), summing to 4.3 min.", "r²SCAN single point with band energies, 2 runs (8 atoms, bands at 1 k-point): 5 s (50 k-points) and 5 s (4×4×4 k-mesh) on 4 vCPUs (AMD EPYC).", "HSE06 single point with band energies (8 atoms, 50 k-points, bands at 2 k-points): 10 s on 16 vCPUs (AMD EPYC).", "HSE06 single point (80 atoms, 4 k-points, cell with vacuum): 1.9 h on 32 vCPUs (AMD EPYC).", "HSE06 single point, 2 runs (cell with vacuum): 4.1 min (24 atoms, 9 k-points) and 8.4 min (48 atoms, 6 k-points) on 16 vCPUs (AMD EPYC).", "Together these used 73 vCPU-hours.", "These runs were for 4 cuts of its faces together."]}}